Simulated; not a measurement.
{"formula": "AgCu2PS4", "space_group": "Pmn2_1", "property": "phonon spectrum", "method": {"name": "harmonic phonons by finite displacements in r²SCAN", "program": "The DFT code for the forces and phonopy 4.13 for the interpolation, with our own scripts for the force constants and sums", "known_error": "In our tests of r²SCAN on insulators without moments, the highest optical frequency at Γ, without any longitudinal shift, was typically 1.3% from the measured one (91 crystals) and the entropy at 298 K 1.2% (62), with nine in ten within about 6 and 4%, but one soft polar mode was 30% too low."}, "notes": ["The force constants are from frozen waves at 8 distinct wavevectors, on a superlattice that is at least 12 Å across.", "The LO–TO splitting is from Born charges and ε∞ found by perturbation theory with r²SCAN.", "The optical frequencies at Γ are without the shift of the longitudinal modes.", "The sums over the modes are given whether or not the crystal survives to each temperature, and leave out anharmonicity and thermal expansion.", "An instability between the calculated wavevectors could be missed, as could a weak one to a uniform strain.", "The Debye temperature is that of a Debye spectrum with the same mean frequency, and can lie far from the usual one, which rests on the sound waves.", "The dispersion's lines are in the reciprocal axes of the conventional cell, and run from Γ up to the wave that doubles the primitive cell. A point with * is interpolated, which is least sure for the lowest branches, and can make a real mode imaginary. At ζ = 0 the longitudinal modes have their shift for that direction.", "Wavevectors q are in the reciprocal axes of the conventional cell.", "The remaining notes are on the crystal's structure and ground state.", "r²SCAN puts Cu's and Ag's filled d levels too high, so such a compound's gap is typically 0.6 to 1.1 eV too narrow, and can close."], "values": {"has_imaginary_modes": false, "highest_frequency_cm-1": 520, "optical_frequencies_at_gamma_cm-1": [39, 45, 53, 58, 60, 66, 69, 79, 86, 96, 102, 105, 114, 115, 126, 150, 154, 163, 182, 187, 200, 205, 227, 230, 235, 241, 259, 266, 275, 280, 282, 290, 297, 301, 313, 314, 315, 374, 384, 472, 474, 481, 494, 494, 501], "highest_longitudinal_frequency_at_gamma_cm-1": 515, "frequencies_at_zone_boundary_cm-1": {"q = (1/2, 0, 0)": [39, 39, 47, 47, 54, 54, 63, 63, 78, 78, 92, 92, 97, 97, 104, 104, 114, 114, 161, 161, 171, 171, 194, 194, 208, 208, 232, 232, 257, 257, 266, 266, 277, 277, 299, 299, 307, 307, 312, 312, 378, 378, 476, 476, 482, 482, 507, 507], "q = (0, 1/2, 0)": [39, 41, 47, 49, 51, 58, 58, 62, 69, 69, 81, 96, 98, 104, 106, 110, 111, 122, 163, 169, 177, 182, 189, 198, 215, 218, 219, 230, 254, 257, 259, 263, 269, 280, 294, 298, 304, 305, 309, 322, 378, 379, 478, 478, 487, 488, 501, 520], "q = (0, 0, 1/2)": [40, 40, 45, 45, 57, 57, 59, 59, 74, 74, 74, 74, 102, 102, 105, 105, 127, 127, 166, 166, 171, 171, 193, 193, 219, 219, 232, 232, 260, 260, 261, 261, 279, 279, 293, 293, 303, 303, 316, 316, 379, 379, 485, 485, 491, 491, 503, 503], "q = (0, 1/2, 1/2)": [43, 43, 48, 48, 60, 60, 64, 64, 76, 76, 88, 88, 95, 95, 105, 105, 130, 130, 176, 176, 187, 187, 193, 193, 219, 219, 225, 225, 256, 256, 264, 264, 273, 273, 282, 282, 297, 297, 324, 324, 379, 379, 489, 489, 497, 497, 500, 500], "q = (1/2, 1/2, 1/2)": [43, 43, 55, 55, 59, 59, 69, 69, 78, 78, 92, 92, 94, 94, 105, 105, 130, 130, 172, 172, 190, 190, 192, 192, 217, 217, 224, 224, 259, 259, 268, 268, 271, 271, 293, 293, 300, 300, 313, 313, 376, 376, 487, 487, 492, 492, 504, 504], "q = (1/2, 1/2, 0)": [44, 44, 50, 50, 58, 58, 64, 64, 75, 75, 89, 89, 106, 106, 108, 108, 114, 114, 159, 159, 188, 188, 195, 195, 213, 213, 223, 223, 254, 254, 270, 270, 271, 271, 296, 296, 304, 304, 314, 314, 378, 378, 478, 478, 481, 481, 512, 512], "q = (1/2, 0, 1/2)": [44, 44, 50, 50, 55, 55, 68, 68, 74, 74, 89, 89, 97, 97, 106, 106, 125, 125, 166, 166, 181, 181, 194, 194, 210, 210, 231, 231, 254, 254, 272, 272, 278, 278, 296, 296, 300, 300, 310, 310, 379, 379, 479, 479, 488, 488, 506, 506]}, "dispersion_cm-1": {"(ζ, 0, 0)": {"ζ = 0": [0, 0, 0, 39, 46, 53, 58, 60, 66, 69, 79, 86, 96, 101, 105, 114, 115, 126, 154, 157, 163, 182, 187, 200, 205, 227, 230, 235, 241, 259, 266, 275, 280, 282, 291, 297, 301, 313, 315, 315, 374, 384, 472, 474, 494, 494, 501, 504], "ζ = 1/4*": [23, 27, 44, 45, 52, 58, 59, 61, 65, 78, 78, 83, 98, 100, 107, 110, 115, 120, 158, 158, 163, 184, 186, 200, 202, 220, 233, 233, 246, 261, 266, 271, 278, 281, 293, 299, 303, 311, 313, 314, 375, 382, 473, 475, 485, 492, 504, 506], "ζ = 1/2": [39, 39, 47, 47, 54, 54, 63, 63, 78, 78, 92, 92, 97, 97, 104, 104, 114, 114, 161, 161, 171, 171, 194, 194, 208, 208, 232, 232, 257, 257, 266, 266, 277, 277, 299, 299, 307, 307, 312, 312, 378, 378, 476, 476, 482, 482, 507, 507]}, "(0, ζ, 0)": {"ζ = 0": [0, 0, 0, 39, 45, 53, 58, 60, 66, 69, 79, 86, 96, 101, 105, 114, 115, 126, 150, 161, 163, 182, 187, 200, 205, 227, 230, 235, 241, 259, 266, 275, 281, 282, 290, 297, 301, 313, 314, 315, 374, 384, 472, 474, 481, 494, 500, 515], "ζ = 1/4*": [28, 29, 40, 49, 49, 52, 60, 62, 69, 75, 76, 84, 99, 99, 105, 113, 113, 125, 156, 166, 167, 185, 188, 202, 203, 223, 224, 233, 247, 256, 266, 269, 275, 283, 292, 297, 302, 310, 311, 319, 375, 383, 474, 476, 484, 495, 498, 517], "ζ = 1/2": [39, 41, 47, 49, 51, 58, 58, 62, 69, 69, 81, 96, 98, 104, 106, 110, 111, 122, 163, 169, 177, 182, 189, 198, 215, 218, 219, 230, 254, 257, 259, 263, 269, 280, 294, 298, 304, 305, 309, 322, 378, 379, 478, 478, 487, 488, 501, 520]}, "(0, 0, ζ)": {"ζ = 0": [0, 0, 0, 39, 45, 53, 58, 60, 66, 69, 79, 86, 96, 101, 105, 114, 115, 126, 150, 154, 163, 184, 189, 200, 205, 227, 230, 235, 241, 259, 266, 275, 280, 283, 290, 297, 304, 313, 314, 315, 374, 384, 473, 481, 494, 494, 497, 501], "ζ = 1/4*": [29, 30, 40, 48, 50, 57, 58, 62, 67, 74, 78, 78, 95, 101, 105, 109, 115, 128, 156, 160, 166, 180, 189, 202, 207, 226, 231, 234, 248, 258, 265, 272, 280, 281, 290, 296, 301, 312, 314, 315, 374, 384, 477, 484, 492, 494, 500, 502], "ζ = 1/2": [40, 40, 45, 45, 57, 57, 59, 59, 74, 74, 74, 74, 102, 102, 105, 105, 127, 127, 166, 166, 171, 171, 193, 193, 219, 219, 232, 232, 260, 260, 261, 261, 279, 279, 293, 293, 303, 303, 316, 316, 379, 379, 485, 485, 491, 491, 503, 503]}}, "density_of_states": {"bin_width_cm-1": 40, "percent_of_modes": [1, 20, 14, 3, 11, 9, 12, 12, 1, 4, 0, 2, 11]}, "mean_frequency_cm-1": 218, "mean_frequency_by_element_cm-1": {"Ag": 71, "Cu": 114, "P": 373, "S": 268}, "debye_temperature_of_the_mean_frequency_K": 419, "widest_gap_cm-1": 88, "branch_groups": [{"branches": 18, "range_cm-1": [0, 130], "kinetic_energy_percent": {"Cu": 55, "Ag": 30, "S": 13}}, {"branches": 10, "range_cm-1": [150, 235], "kinetic_energy_percent": {"S": 67, "P": 15, "Cu": 14}}, {"branches": 12, "range_cm-1": [241, 325], "kinetic_energy_percent": {"S": 89}}, {"branches": 2, "range_cm-1": [374, 384], "kinetic_energy_percent": {"S": 100}}, {"branches": 6, "range_cm-1": [472, 520], "kinetic_energy_percent": {"P": 61, "S": 38}}], "zero_point_energy_meV_per_atom": 40.6, "vibrational_free_energy_meV_per_atom": {"50 K": 40, "100 K": 36, "200 K": 18, "298 K": -10, "600 K": -136, "1000 K": -362}, "vibrational_entropy_J_per_K_mol_atoms": {"50 K": 4.5, "100 K": 11.4, "200 K": 22.9, "298 K": 31.3, "600 K": 47.7, "1000 K": 60.2}, "isochoric_heat_capacity_J_per_K_mol_atoms": {"50 K": 7.0, "100 K": 13.2, "200 K": 19.7, "298 K": 22.2, "600 K": 24.2, "1000 K": 24.7}, "isochoric_specific_heat_at_298_K_J_per_g_K": 0.45, "mean_on_site_force_constant_N_per_m": {"Ag": 47, "Cu": 63, "P": 298, "S": 158}, "rms_displacement_along_one_axis_at_298_K_Å": {"Ag": 0.155, "Cu": 0.126, "P": 0.084, "S": 0.101}, "rms_displacement_along_one_axis_at_0_K_Å": {"Ag": 0.053, "Cu": 0.054, "P": 0.046, "S": 0.051}, "rms_displacement_by_axis_at_298_K_Å": {"Ag": {"a": 0.167, "b": 0.164, "c": 0.132}, "Cu": {"a": 0.125, "b": 0.133, "c": 0.121}, "P": {"a": 0.086, "b": 0.085, "c": 0.082}, "S": {"a": 0.099, "b": 0.106, "c": 0.096}}}, "structure": {"cell": {"a": 7.634, "b": 6.267, "c": 6.176}, "sites": [["Ag", "2a", 0, 0.1481, 0], ["Cu", "4b", 0.2486, 0.3189, 0.501], ["P", "2a", 0, 0.813, 0.5087], ["S", "2a", 0, 0.1344, 0.5936], ["S", "2a", 0, 0.7789, 0.1741], ["S", "4b", 0.2204, 0.6624, 0.6334]], "relaxed_in": "r²SCAN", "starting_structure": "a calculated one from the Materials Project"}, "ground_state": {"method": "r²SCAN", "program": "dft", "energy_above_hull_meV_per_atom": 0, "magnetic_order": "none"}, "notes_on_the_results": {"notes": ["The zone's boundary is listed only where a wave doubles the cell. The softest mode there has 54% of its kinetic energy on Ag, 25% on Cu and 18% on S. Ag moves furthest."]}, "run_times": {"this_property": ["r²SCAN single point (16 atoms, 128 k-points): 45 s on 4 vCPUs (AMD EPYC).", "r²SCAN single point, 118 runs: from 16 s (16 atoms, 128 k-points) to 89 s (32 atoms, 64 k-points) on 16 vCPUs (AMD EPYC), summing to 85 min.", "r²SCAN DFPT permittivity and Born charges with their ground state (16 atoms, 54 k-points, further k-points of its own for the field's response): 50 s on 16 vCPUs (AMD EPYC).", "phonopy, phonon spectrum and thermal properties from given force constants (16 atoms): 5 s on 4 vCPUs (AMD EPYC).", "phonopy, phonon density of states from given force constants (16 atoms): 4 s on 4 vCPUs (AMD EPYC).", "phonopy, phonon dispersion from given force constants (16 atoms): 3 s on 4 vCPUs (AMD EPYC).", "Together these used 23 vCPU-hours."]}}